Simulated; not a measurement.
{"material": "ZrO2 with uncompensated vacancies on 3.12% of the O sites, as a (001) film at 0% biaxial strain", "series": ["ZrO2 with n uncompensated anion vacancies, in a cell of 32 formula units, as a (001) film at 0% strain: the number n changes", "Fluorite oxides with 2 uncompensated anion vacancies, in a cell of 32 formula units, as a (001) film at 0% strain: the host changes", "ZrO2 with 2 uncompensated anion vacancies, in a cell of 32 formula units, as a (001) film: the strain changes"], "method": "Plane-wave PAW DFT in our DFT code, with static nuclei, in a neutral periodic cell of 32 formula units, Zr32O62. Structures were searched with the learned potential PET-MAD, which also proposed the steps, and relaxed on r²SCAN+rVV10's forces at the k-point (¼, ¼, ¼). Values in r²SCAN, PBEsol and LDA are each relaxed again in that functional, on its own lattice, and HSE06's are single points on the r²SCAN+rVV10 structures. Energies, gaps and charges are taken on four k-points that include Γ, after a search for lower electronic states, which also tries spin in the main method, and in the others if the gap is narrow. A gap is between the last filled and the first empty level there, a defect's included. The smooth cutoff is centred at 570 eV, or 510 eV in HSE06. The film is a bulk cell with no surfaces, whose plane is held at this strain from the same composition's stress-free polar phase (positive is tensile). It can stretch and shear out of that plane. The polar phase's long axis is a, its polar and spacer layers alternate along b, and its polar axis is c. Space groups are those of the pure oxides. Each phase was tested for a plateau by relaxing its atoms further, towards 0.001 eV/Å, and then its cell if they moved, and any fall of over 0.5 meV per formula unit was kept. Coordinations are Hoppe's effective ones, with their weighted bond lengths. Uncompensated vacancies were put in one at a time, and r²SCAN+rVV10 tried each on every distinct site of each stress-free phase. The search for the tetragonal phase leans against forms in which Hf and Zr lose their eighth bond, and of two searches for a sevenfold phase, one that keeps it whole is preferred to one that half collapses. Each rival phase is clamped to the same plane, in the lowest of the orientations that fit it best. The polar phase has the film's named orientation, and is listed again in its own lowest one, which is the fair match for its rivals. Lattices are in the first one's axes. The orientations that are tried follow the pure phase's shape and symmetry, so with dopants or vacancies an untried one can lie lower. The other methods keep the main one's orientations, which needn't be their lowest, as the functionals differ in how far they favour a denser one. A phase that wasn't found may last in an orientation that fits less well. Two cells' levels are lined up by the mean electrostatic potential at their O atoms. There is no vibrational, surface or interface energy.", "known_errors": ["The checks against measurements give mean differences, for r²SCAN+rVV10 unless another method is named. Our marks were set beforehand. A value's is in brackets, and changes between compositions or stresses have to be within 50% of their size, with 80% going the right way.", "The polar phase's lattice constants, against measured ones of HfO2 with Ce, Y or Zr and of ZrO2: 0.6% off on 16 values (mark 1%). This met our marks.", "The HSE06 gap, against a film of Hf0.5Zr0.5O2: 6% too high on 1 value (mark 10%). This met our marks.", "The tetragonal phase's energy over the monoclinic's at 0 K, against the heats of that change in hot HfO2 and ZrO2: 28% too high on 2 values (mark 30%); the change is 98% off. This missed our marks.", "Whether the dopants with which one lab found a high remanent polarisation (Y, La, Sr, Ba, Nd, Sm and Er) favour polar over monoclinic HfO2, at 6.25%, more than those with a low one (Al, Ga, In, Mg, Co and Ni): 42 of 42 pairs go the right way. This met our marks. The order within either group wasn't tested.", "Which way HfO2's phases move with more Y, Sr, Ba, Mg or Ce, against experiment: 5 of 6 go the right way. This met our marks. The wrong one is Mg's.", "Other dopants weren't checked, nor the effects of vacancies or strain.", "VASP's r²SCAN+rVV10 differs by 6% on 23 energies (of 36 meV per formula unit on average).", "In undoped crystals, on 33 energies (of 47 meV per formula unit on average), the differences from the RPA are 6% for r²SCAN+rVV10, 33% for r²SCAN, 13% for PBEsol, 35% for LDA and 50% for HSE06.", "A doped cell's stress-free phases are searched twice, the second time harder. So a lower form may remain.", "Another quasi-random arrangement of the dopants changed 84 energies between phases by 24% on average, and 28 meV per formula unit at most."], "energy_over_the_polar_phase_meV_per_formula_unit": {"monoclinic (P2₁/c)": {"r²SCAN+rVV10": -23.5, "r²SCAN": -37.0, "PBEsol": -39.0, "LDA": -28.1, "HSE06": -46.9, "methods_agree_on_the_sign": "yes"}, "antipolar orthorhombic (Pbca)": {"r²SCAN+rVV10": -16.0, "r²SCAN": -12.3, "PBEsol": -13.9, "LDA": -15.8, "HSE06": -9.8, "methods_agree_on_the_sign": "yes"}, "tetragonal (P4₂/nmc)": {"r²SCAN+rVV10": 25.6, "r²SCAN": 27.5, "PBEsol": 28.4, "LDA": 17.9, "HSE06": 29.9, "methods_agree_on_the_sign": "yes"}, "best-oriented polar": {"r²SCAN+rVV10": 0.0, "r²SCAN": 0.0, "PBEsol": 0.0, "LDA": 0.1, "HSE06": 0.0, "methods_agree_on_the_sign": "too close to tell"}}, "lowest_of_these": {"r²SCAN+rVV10": "monoclinic", "r²SCAN": "monoclinic", "PBEsol": "monoclinic", "LDA": "monoclinic", "HSE06": "monoclinic"}, "changes": {"from": "ZrO2 with uncompensated vacancies on 3.12% of the O sites, stress-free", "the monoclinic (P2₁/c) phase's energy over that of the polar phase in the film's named orientation, in meV per formula unit": {"r²SCAN+rVV10": 3.1, "r²SCAN": 5.7, "PBEsol": 4.2, "LDA": 3.0, "HSE06": 7.0, "methods_agree_on_the_sign": "yes"}, "the antipolar orthorhombic (Pbca) phase's energy over that of the polar phase in the film's named orientation, in meV per formula unit": {"r²SCAN+rVV10": 0.1, "r²SCAN": 0.2, "PBEsol": 0.1, "LDA": 0.1, "HSE06": 0.3, "methods_agree_on_the_sign": "too close to tell"}, "the tetragonal (P4₂/nmc) phase's energy over that of the polar phase in the film's named orientation, in meV per formula unit": {"r²SCAN+rVV10": 6.9, "r²SCAN": 5.0, "PBEsol": 8.3, "LDA": 14.4, "HSE06": 6.6, "methods_agree_on_the_sign": "yes"}, "the polar phase's gap, in eV": {"r²SCAN+rVV10": 0.0, "r²SCAN": 0.0, "PBEsol": 0.0, "LDA": -0.01, "HSE06": 0.0, "methods_agree_on_the_sign": "too close to tell"}, "the polar phase's last filled and first empty levels, in eV": {"HSE06": [0.0, 0.0]}}, "phases": {"polar orthorhombic (Pca2₁)": {"search": "PET-MAD relaxed 1 start, of which 1 kept this phase, and r²SCAN+rVV10 refined 2.", "r²SCAN+rVV10": {"a_b_c_A": [5.269, 5.063, 5.063], "volume_per_cation_site_A3": 33.77, "by_element": {"Zr": {"coordination": 6.5, "bond_A": 2.144, "bader_charge_e": 2.61}, "O": {"coordination": 3.4, "bond_A": 2.143, "bader_charge_e": -1.35}}, "mean_anion_shifts_from_fluorite_A": {"tetragonal_along_a": 0.368, "polar_along_c": 0.307, "antipolar_along_c": 0.301}, "mean_stress_in_the_plane_GPa": 0.0, "rms_shift_from_the_pure_phase_A": 0.04}, "r²SCAN": {"a_b_c_A": [5.282, 5.074, 5.079]}, "PBEsol": {"a_b_c_A": [5.254, 5.052, 5.049]}, "LDA": {"a_b_c_A": [5.212, 5.017, 5.008]}, "gap_eV": {"r²SCAN+rVV10": 1.6, "r²SCAN": 1.58, "PBEsol": 1.28, "LDA": 1.25, "HSE06": 2.22}, "lowest_sites_found": [{"what": "anion vacancy", "bonded_sites": ["Zr", "Zr", "Zr", "Zr"], "nearest_vacancy_A": 3.5}, {"what": "anion vacancy", "bonded_sites": ["Zr", "Zr", "Zr", "Zr"], "nearest_vacancy_A": 3.5}]}, "monoclinic (P2₁/c)": {"search": "PET-MAD relaxed 4 starts, of which 4 kept this phase, and r²SCAN+rVV10 refined 5.", "r²SCAN+rVV10": {"a_b_c_A": [5.269, 5.063, 5.263], "angles_deg": [81.5, 90.0, 90.0], "volume_per_cation_site_A3": 34.71, "by_element": {"Zr": {"coordination": 6.5, "bond_A": 2.14, "bader_charge_e": 2.6}, "O": {"coordination": 3.4, "bond_A": 2.14, "bader_charge_e": -1.34}}, "mean_stress_in_the_plane_GPa": -0.6}, "r²SCAN": {"a_b_c_A": [5.282, 5.074, 5.298], "angles_deg": [81.3, 90.0, 90.0]}, "PBEsol": {"a_b_c_A": [5.254, 5.052, 5.27], "angles_deg": [81.1, 90.0, 90.0]}, "LDA": {"a_b_c_A": [5.212, 5.017, 5.217], "angles_deg": [81.2, 90.0, 90.0]}, "gap_eV": {"r²SCAN+rVV10": 0.98, "r²SCAN": 0.96, "PBEsol": 0.61, "LDA": 0.56, "HSE06": 1.52}, "last_filled_and_first_empty_levels'_shifts_from_the_polar_phase_eV": {"HSE06": [0.58, -0.12]}, "lowest_sites_found": [{"what": "anion vacancy", "bonded_sites": ["Zr", "Zr", "Zr", "Zr"], "nearest_vacancy_A": 4.3}, {"what": "anion vacancy", "bonded_sites": ["Zr", "Zr", "Zr"], "nearest_vacancy_A": 4.3}]}, "antipolar orthorhombic (Pbca)": {"search": "PET-MAD relaxed 2 starts, of which 2 kept this phase, and r²SCAN+rVV10 refined 3.", "r²SCAN+rVV10": {"a_b_c_A": [5.269, 5.063, 5.03], "volume_per_cation_site_A3": 33.54, "by_element": {"Zr": {"coordination": 6.6, "bond_A": 2.147, "bader_charge_e": 2.61}, "O": {"coordination": 3.4, "bond_A": 2.145, "bader_charge_e": -1.35}}, "mean_stress_in_the_plane_GPa": 0.3}, "r²SCAN": {"a_b_c_A": [5.282, 5.074, 5.044]}, "PBEsol": {"a_b_c_A": [5.254, 5.052, 5.02]}, "LDA": {"a_b_c_A": [5.212, 5.017, 4.984]}, "gap_eV": {"r²SCAN+rVV10": 1.33, "r²SCAN": 1.32, "PBEsol": 0.98, "LDA": 0.94, "HSE06": 1.92}, "last_filled_and_first_empty_levels'_shifts_from_the_polar_phase_eV": {"HSE06": [0.14, -0.16]}, "lowest_sites_found": [{"what": "anion vacancy", "bonded_sites": ["Zr", "Zr", "Zr", "Zr"], "nearest_vacancy_A": 5.6}, {"what": "anion vacancy", "bonded_sites": ["Zr", "Zr", "Zr", "Zr"], "nearest_vacancy_A": 5.6}]}, "tetragonal (P4₂/nmc)": {"search": "PET-MAD relaxed 1 start, of which 1 kept this phase, and r²SCAN+rVV10 refined 2.", "r²SCAN+rVV10": {"a_b_c_A": [5.269, 5.063, 5.069], "volume_per_cation_site_A3": 33.8, "by_element": {"Zr": {"coordination": 6.3, "bond_A": 2.149, "bader_charge_e": 2.62}, "O": {"coordination": 3.2, "bond_A": 2.148, "bader_charge_e": -1.35}}, "mean_stress_in_the_plane_GPa": 1.9, "rms_shift_from_the_pure_phase_A": 0.05, "share_of_Hf_and_Zr_with_eight_bonds_of_those_that_vacancies_allow": 1}, "r²SCAN": {"a_b_c_A": [5.282, 5.074, 5.082]}, "PBEsol": {"a_b_c_A": [5.254, 5.052, 5.055]}, "LDA": {"a_b_c_A": [5.212, 5.017, 5.011]}, "gap_eV": {"r²SCAN+rVV10": 1.34, "r²SCAN": 1.35, "PBEsol": 1.04, "LDA": 0.95, "HSE06": 1.95}, "last_filled_and_first_empty_levels'_shifts_from_the_polar_phase_eV": {"HSE06": [0.46, 0.19]}, "lowest_sites_found": [{"what": "anion vacancy", "bonded_sites": ["Zr", "Zr", "Zr", "Zr"], "nearest_vacancy_A": 4.4}, {"what": "anion vacancy", "bonded_sites": ["Zr", "Zr", "Zr", "Zr"], "nearest_vacancy_A": 4.4}]}, "best-oriented polar": {"search": "PET-MAD relaxed 2 starts, of which 2 kept this phase, and r²SCAN+rVV10 refined 3.", "r²SCAN+rVV10": {"a_b_c_A": [5.269, 5.063, 5.063], "angles_deg": [90.0, 90.1, 90.0], "volume_per_cation_site_A3": 33.76, "by_element": {"Zr": {"coordination": 6.5, "bond_A": 2.144, "bader_charge_e": 2.61}, "O": {"coordination": 3.4, "bond_A": 2.143, "bader_charge_e": -1.35}}, "mean_stress_in_the_plane_GPa": 0.0}, "r²SCAN": {"a_b_c_A": [5.282, 5.074, 5.076], "angles_deg": [90.0, 90.1, 90.0]}, "PBEsol": {"a_b_c_A": [5.254, 5.052, 5.051], "angles_deg": [90.0, 90.1, 90.0]}, "LDA": {"a_b_c_A": [5.212, 5.017, 5.015], "angles_deg": [90.0, 90.1, 90.0]}, "gap_eV": {"r²SCAN+rVV10": 1.6, "r²SCAN": 1.58, "PBEsol": 1.28, "LDA": 1.24, "HSE06": 2.22}, "last_filled_and_first_empty_levels'_shifts_from_the_polar_phase_eV": {"HSE06": [0.0, 0.0]}}, "non-polar orthorhombic (Pbcn)": {"not_found": "It wasn't found without stress, so it wasn't tried as a film."}}, "r²SCAN+rVV10_structure_of_the_polar_phase": {"cell_A": [[10.537, 0.0, 0.0], [0.0, 10.126, 0.0], [-0.009, -0.006, 10.126]], "fractional_positions": {"Zr": "0.0174 0.0075 0.0026; 0.0170 0.0092 0.4983; 0.9814 0.2447 0.2523; 0.9845 0.2410 0.7507; 0.0153 0.5088 0.9990; 0.0160 0.5102 0.5009; 0.9850 0.7428 0.2494; 0.9850 0.7419 0.7510; 0.2383 0.0112 0.2474; 0.2340 0.0077 0.7489; 0.2646 0.2408 0.0003; 0.2643 0.2409 0.4954; 0.2339 0.5088 0.2500; 0.2345 0.5074 0.7496; 0.2658 0.7407 0.9996; 0.2651 0.7425 0.4996; 0.5165 0.0083 0.0005; 0.5165 0.0062 0.5011; 0.4836 0.2424 0.2515; 0.4831 0.2406 0.7488; 0.5154 0.5076 0.9999; 0.5149 0.5081 0.4999; 0.4835 0.7406 0.2486; 0.4849 0.7404 0.7509; 0.7341 0.0080 0.2506; 0.7352 0.0088 0.7507; 0.7660 0.2413 0.9997; 0.7646 0.2413 0.5017; 0.7334 0.5100 0.2500; 0.7346 0.5082 0.7505; 0.7658 0.7411 0.9997; 0.7659 0.7409 0.5009", "O": "0.1207 0.1462 0.3675; 0.1321 0.1453 0.6263; 0.1169 0.1467 0.8842; 0.0663 0.4082 0.1793; 0.1838 0.4141 0.4329; 0.0650 0.4113 0.6833; 0.1848 0.4108 0.9330; 0.1323 0.6448 0.1256; 0.1167 0.6466 0.3753; 0.1335 0.6452 0.6256; 0.1168 0.6432 0.8754; 0.0662 0.9153 0.1861; 0.1868 0.9150 0.4377; 0.0645 0.9120 0.6829; 0.1840 0.9084 0.9294; 0.3826 0.1034 0.1325; 0.3817 0.1054 0.6183; 0.3667 0.1037 0.8753; 0.3104 0.3352 0.1857; 0.4337 0.3358 0.4339; 0.3162 0.3383 0.6850; 0.4357 0.3359 0.9362; 0.3823 0.6032 0.1252; 0.3669 0.6052 0.3755; 0.3836 0.6061 0.6252; 0.3671 0.6046 0.8753; 0.3153 0.8366 0.1816; 0.4328 0.8414 0.4287; 0.3163 0.8397 0.6826; 0.4352 0.8382 0.9335; 0.6350 0.1438 0.1258; 0.6111 0.1412 0.3758; 0.6333 0.1441 0.6263; 0.6165 0.1443 0.8757; 0.5630 0.4141 0.1844; 0.6834 0.4096 0.4322; 0.5655 0.4099 0.6828; 0.6843 0.4107 0.9328; 0.6331 0.6453 0.1252; 0.6160 0.6445 0.3762; 0.6334 0.6432 0.6255; 0.6171 0.6440 0.8755; 0.5663 0.9100 0.1819; 0.6859 0.9098 0.4321; 0.5653 0.9104 0.6842; 0.6845 0.9112 0.9332; 0.8890 0.1093 0.1260; 0.8651 0.1066 0.3763; 0.8835 0.1049 0.6256; 0.8670 0.1050 0.8760; 0.8133 0.3406 0.1826; 0.9345 0.3392 0.4353; 0.8157 0.3382 0.6829; 0.9333 0.3400 0.9313; 0.8833 0.6058 0.1259; 0.8668 0.6063 0.3757; 0.8835 0.6057 0.6263; 0.8665 0.6051 0.8755; 0.8167 0.8408 0.1818; 0.9351 0.8399 0.4332; 0.8151 0.8383 0.6841; 0.9357 0.8364 0.9348"}}, "run_times": ["one phase's search with PET-MAD, and its r²SCAN+rVV10 relaxations in our DFT code, 5 runs (96 atoms): 53 to 155 s each on 4 vCPUs (AMD EPYC).", "r²SCAN+rVV10 single points in our DFT code with a vacancy on each distinct site, and relaxations with steps from PET-MAD, 8 runs (94 to 95 atoms): 290 to 2,438 s each on 4 vCPUs (AMD EPYC).", "tighter r²SCAN+rVV10 relaxations of the phases in our DFT code, 6 runs (94 atoms): 59 to 132 s each on 8 vCPUs (AMD EPYC, Intel Xeon).", "one phase's r²SCAN+rVV10 relaxations in our DFT code as a clamped film, with starts and steps from PET-MAD, 5 runs (94 atoms): 318 to 596 s each on 8 vCPUs (AMD EPYC, Intel Xeon).", "r²SCAN+rVV10 single points in our DFT code, with a search for lower electronic states and Bader charges (94 atoms): 2,307 s on 8 vCPUs (AMD EPYC).", "the phases, bands and saddle relaxed again in r²SCAN, in our DFT code, with steps from PET-MAD (94 atoms): 3,956 s on 8 vCPUs (AMD EPYC).", "tighter r²SCAN relaxations of the phases in our DFT code (94 atoms): 433 s on 8 vCPUs (Intel Xeon).", "r²SCAN single points in our DFT code, with a search for lower electronic states (94 atoms): 759 s on 8 vCPUs (AMD EPYC 9755).", "the phases, bands and saddle relaxed again in PBEsol, in our DFT code, with steps from PET-MAD (94 atoms): 6,477 s on 8 vCPUs (AMD EPYC 9755).", "tighter PBEsol relaxations of the phases in our DFT code (94 atoms): 240 s on 8 vCPUs (AMD EPYC 9755).", "PBEsol single points in our DFT code, with a search for lower electronic states (94 atoms): 355 s on 8 vCPUs (AMD EPYC 9755).", "the phases, bands and saddle relaxed again in LDA, in our DFT code, with steps from PET-MAD (94 atoms): 3,888 s on 8 vCPUs (AMD EPYC 9755).", "tighter LDA relaxations of the phases in our DFT code (94 atoms): 136 s on 8 vCPUs (AMD EPYC 9755).", "LDA single points in our DFT code, with a search for lower electronic states (94 atoms): 279 s on 8 vCPUs (AMD EPYC 9755).", "HSE06 single points in our DFT code, with a search for lower electronic states (94 atoms): 173 s on one H100."]}